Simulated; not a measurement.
{"case": "P in place of Si at the interface of Mo(110) on 4H-SiC(0001)", "method": "The results below are calculated by density functional theory, and not measured. Each follows the name of its functional. The learned potential PET-MAD relaxed 99 starting structures. From its lowest and displacements of the best, r²SCAN in our DFT code (PAW, 500 eV, Gaussian smearing of 0.1 eV) relaxed 19 to 0.02 eV/Å on a shifted 3×2 k-mesh, and gave the listed sites' values on 6×4. The slab has a dipole correction. Its two ends are held, at the distance that PET-MAD's relaxation or else the clean cell gave, unless r²SCAN's stress across it was over 0.3 GPa and so reset that. HSE06, also in our DFT code, ran on the whole cell at r²SCAN's structures. Its value is its difference from r²SCAN on 3×2, added to r²SCAN's. Taking that on 2×2 instead moves the energies and shifts that are given by up to 0.02 eV. For 3 of HSE06's sites our DFT code warned that a state with a gap or unpaired electrons might lie lower, which wasn't pursued. Band edges are the bulk crystal's in the same functional, placed in the cell by the potential at its atoms. For the lower density, only each region's lowest site, and any undistorted rival of a distorted one, were relaxed again by r²SCAN in a wider cell, with spin where they had it and values on 2×3. The meshes leave a change of under about 0.03 eV between the densities unresolved. A site has spin only where a moment is given. Nothing has spin–orbit coupling.", "check_against_measurements": "Too few measurements were found to check this method on compounds: r²SCAN missed 5 measured shifts of the barrier, all but one by hydrogen at an unknown density, by 0.06 eV (root mean square), against 0.14 eV for guessing no change. At contacts on Si and Ge the same method failed its checks of both segregation energies and shifts. No measurement tested a segregation or partition energy at a contact on a compound, which site is lowest, the barriers themselves, or any value in HSE06 or at the lower density.", "numerical_checks": "In 24 cases at contacts, r²SCAN single points in VASP came within 0.08 eV of our DFT code's for one segregation energy each and any shift, and a finer k-mesh moved those by up to 0.04 eV. A longer search found no lower site for that energy but for a form of Se in Si that only a dense sheet can take. A slab thinner by a fifth moved four dopants' energies at one contact by up to 0.07 eV from the semiconductor's interior and 0.13 eV from the metal's.", "limits": "This is one ordered interface at 0 K, with one dopant atom in each cell. It has no steps, dislocations, vacancies, clusters or second phases, which can dominate a real sample, and nothing tests whether so much of the dopant would dissolve.", "interface": "Calculated figures here are r²SCAN's, unless another method is named. Mo (bcc, space group Im-3m, with a = 3.15 Å before straining) is laid with its (110) face on 4H-SiC(0001), and its [−1 1 1] direction along the semiconductor's [0 1 −1 0]. The semiconductor has r²SCAN's own lattice, and the contact is strained to fit it, by −2.3% along that direction and −0.3% across it. That leaves it under a mean compression of 4.3 GPa, which a relaxed film lacks. That stress raises a dopant's energy inside the contact by about 0.13 eV for each 5 Å³ that it adds, and does the opposite for one that shrinks the crystal. This orientation was picked because it fits a small cell, and needn't be the one in which a real film grows. The 4H-SiC ends in a plane of 10 Si. The next plane has 12 Mo, and the one over it 12 Mo. The bonds from the semiconductor to the contact, up to 1.2 times the sum of the covalent radii, are 22 Si–Mo of 2.55 to 3.16 Å and 2 C–Mo of 2.66 Å. The slab has 23 Å of the semiconductor under 14 Å of the contact. The contact's far face is held on the strained crystal's sites, and is bare. Hydrogen closes every bond of the semiconductor's far face. A thick or doped crystal would screen the semiconductor's polarisation, but this slab doesn't, so an electron's energy falls by 0.025 eV for each Å of depth. The learned potential PET-MAD searched over where the contact begins and how the two lie, with single atoms of Mo added or removed, and r²SCAN relaxed 4 of its lowest structures. The lowest of those was taken. Short anneals with that potential then found no lower arrangement of the same atoms. The search may have missed a lower structure, and kept only abrupt ones, so any mixing or further reaction of the two crystals is left out. The structure wasn't compared with a measured one.", "definitions": "The segregation energy is that of the cell with P on the lowest site found at the interface, less that with it on the lowest found in one side's interior, both in place of Si. It is negative where the dopant prefers the interface, which reaches from about 4.0 Å under the boundary to 4.6 Å over it. The boundary is the height at which 4H-SiC, below, meets Mo. The energies in sites count from that lowest site at the interface. Every cell is neutral and has one dopant, so in an interior too the dopants form a sheet. Its carriers can pass to the other side, 1 to 2 nm away, so that reference isn't a bulk crystal's at a set Fermi level. The shift is the doped cell's barrier for electrons less the clean cell's, from the electrostatic potential at the deep atoms of each side, so that it includes any band bending in the first 1 to 2 nm. The barrier for holes changes by as much the other way. A barrier lies between the Fermi level and a band edge of bulk 4H-SiC, and is negative where the Fermi level is in that band. It wasn't tried in place of C or Mo or as an interstitial, where it may lie lower.", "warnings": ["Inside 4H-SiC the dopant trades some charge with Mo, which lowers that reference by an amount that depends on its depth and density.", "Some of these results are doubtful; see the notes after them."], "dopant_density_in_1e14_per_cm2": 1.22, "segregation_energy_eV": {"from the interior of 4H-SiC": {"r2SCAN": -1.92, "HSE06": -1.93}}, "electron_barrier_shift_eV": {"r2SCAN": -0.09, "HSE06": -0.11}, "lowest_site_at_the_interface": {"relaxed_in": "r2SCAN", "place": "the first atomic layer of 4H-SiC", "sort": "in place of Si", "height_over_the_boundary_A": -1.2, "neighbours": "3 C at 1.85 to 1.86 Å and 1 Mo at 2.48 Å", "replaces_atom": 138}, "barriers_eV": {"r2SCAN": {"clean": {"for electrons": 1.65, "for holes": 0.95}, "doped": {"for electrons": 1.56, "for holes": 1.04}}, "HSE06": {"clean": {"for electrons": 1.95, "for holes": 1.19}, "doped": {"for electrons": 1.84, "for holes": 1.3}}}, "at_a_lower_density_in_r2SCAN": {"dopant_density_in_1e14_per_cm2": 0.61, "segregation_energy_eV": {"from the interior of 4H-SiC": -1.56}, "electron_barrier_shift_eV": -0.05, "neighbours_at_the_interface": "3 C at 1.84 to 1.85 Å and 1 Mo at 2.49 Å"}, "sites": [{"relaxed_in": "r2SCAN", "place": "the interior of 4H-SiC", "sort": "in place of Si", "height_over_the_boundary_A": -11.3, "neighbours": "4 C at 1.82 to 1.83 Å", "replaces_atom": 94, "counts_as_the_interface": false, "energy_eV": {"r2SCAN": 1.92, "HSE06": 1.93}, "raises_the_upper_ends_levels_against_the_lowers_by_eV": {"r2SCAN": 1.3}}, {"relaxed_in": "r2SCAN", "place": "the fifth atomic layer of 4H-SiC", "sort": "in place of Si", "height_over_the_boundary_A": -6.3, "neighbours": "4 C at 1.80 to 1.83 Å", "replaces_atom": 134, "counts_as_the_interface": false, "energy_eV": {"r2SCAN": 1.28}, "raises_the_upper_ends_levels_against_the_lowers_by_eV": {"r2SCAN": 0.94}}, {"relaxed_in": "r2SCAN", "place": "the third atomic layer of 4H-SiC", "sort": "in place of Si", "height_over_the_boundary_A": -3.8, "neighbours": "4 C at 1.77 to 1.82 Å", "replaces_atom": 160, "counts_as_the_interface": true, "energy_eV": {"r2SCAN": 0.76, "HSE06": 0.7}, "electron_barrier_shift_eV": {"r2SCAN": -0.44, "HSE06": -0.5}}, {"relaxed_in": "r2SCAN", "place": "the first atomic layer of 4H-SiC", "sort": "in place of Si", "height_over_the_boundary_A": -1.2, "neighbours": "3 C at 1.85 to 1.86 Å and 1 Mo at 2.48 Å", "replaces_atom": 138, "counts_as_the_interface": true, "energy_eV": {"r2SCAN": 0.0, "HSE06": 0.0}, "electron_barrier_shift_eV": {"r2SCAN": -0.09, "HSE06": -0.11}}, {"relaxed_in": "r2SCAN", "place": "the first atomic layer of 4H-SiC", "sort": "in place of Si", "height_over_the_boundary_A": -1.2, "neighbours": "3 C at 1.84 to 1.85 Å and 1 Mo at 2.55 Å", "replaces_atom": 154, "counts_as_the_interface": true, "energy_eV": {"r2SCAN": 0.27}, "electron_barrier_shift_eV": {"r2SCAN": -0.1}}, {"relaxed_in": "r2SCAN", "place": "the first atomic layer of 4H-SiC", "sort": "in place of Si", "height_over_the_boundary_A": -1.2, "neighbours": "3 C at 1.84 to 1.87 Å and 2 Mo at 2.54 to 2.90 Å", "replaces_atom": 162, "counts_as_the_interface": true, "energy_eV": {"r2SCAN": 0.34}, "electron_barrier_shift_eV": {"r2SCAN": -0.07}}, {"relaxed_in": "r2SCAN", "place": "the first atomic layer of 4H-SiC", "sort": "in place of Si", "height_over_the_boundary_A": -1.2, "neighbours": "3 C at 1.84 to 1.87 Å and 1 Mo at 2.49 Å", "replaces_atom": 146, "counts_as_the_interface": true, "energy_eV": {"r2SCAN": 0.23}, "electron_barrier_shift_eV": {"r2SCAN": -0.06}}], "change_in_an_electrons_potential_energy": {"about": "In r²SCAN, with the dopant on that lowest site: the median over the other atoms in slices of 4 Å, against the deep atoms of 4H-SiC.", "height_over_the_boundary_A": [-25, -22, -18, -14, -10, -6, -2, 2, 7, 10, 14], "eV": [0.0, 0.0, 0.0, 0.0, -0.01, -0.01, 0.0, 0.09, 0.09, 0.09, 0.09]}, "structures": {"about": "Cartesian positions in Å, both relaxed in r²SCAN. The doped one has the lowest site at the interface, and began from PET-MAD's relaxed structure. Atoms count from 1.", "cell": [[-1.5388, 7.9959, 0.0], [-9.2329, -5.3306, 0.0], [0.0, 0.0, 53.2807]], "boundary_z": 32.09, "held_atoms": [1, 2, 9, 10, 17, 18, 25, 26, 33, 34, 41, 42, 49, 50, 57, 58, 65, 66, 73, 74, 81, 82, 83, 84, 85, 86, 87, 88, 89, 90, 249, 250, 253, 254, 257, 258, 261, 262, 265, 266, 269, 270, 273, 274, 277, 278, 281, 282, 285, 286, 289, 290, 293, 294], "clean": ["C -7.697 -2.661 7.580", "Si -9.236 -3.549 8.171", "C -9.239 -3.551 10.056", "Si -1.546 0.891 10.691", "C -1.549 0.890 12.583", "Si -9.243 -3.553 13.210", "C -9.246 -3.554 15.096", "Si -7.708 -2.666 15.730", "C -9.236 0.004 7.580", "Si -1.542 4.447 8.171", "C -1.545 4.445 10.056", "Si -3.084 3.556 10.691", "C -3.088 3.555 12.583", "Si -1.549 4.443 13.210", "C -1.552 4.442 15.096", "Si -9.247 0.000 15.730", "C -4.619 -2.661 7.580", "Si -6.158 -3.549 8.171", "C -6.161 -3.551 10.056", "Si -7.701 -4.439 10.691", "C -7.704 -4.441 12.583", "Si -6.166 -3.553 13.210", "C -6.169 -3.554 15.096", "Si -4.630 -2.666 15.730", "C -6.158 0.004 7.580", "Si -7.697 -0.884 8.171", "C -7.700 -0.885 10.056", "Si -9.240 -1.774 10.691", "C -9.243 -1.775 12.583", "Si -7.704 -0.887 13.210", "C -7.707 -0.889 15.096", "Si -6.169 0.000 15.730", "C -7.697 2.670 7.580", "Si -9.236 1.781 8.171", "C -9.239 1.780 10.056", "Si -1.546 6.222 10.691", "C -1.549 6.220 12.583", "Si -9.243 1.778 13.210", "C -9.246 1.777 15.096", "Si -7.708 2.665 15.730", "C -3.081 0.004 7.580", "Si -4.619 -0.884 8.171", "C -4.623 -0.885 10.056", "Si -6.162 -1.774 10.691", "C -6.165 -1.775 12.583", "Si -4.627 -0.887 13.210", "C -4.630 -0.889 15.096", "Si -3.092 0.000 15.730", "C -4.619 2.670 7.580", "Si -6.158 1.781 8.171", "C -6.161 1.780 10.056", "Si -7.701 0.891 10.691", "C -7.704 0.890 12.583", "Si -6.166 1.778 13.210", "C -6.169 1.777 15.096", "Si -4.630 2.665 15.730", "C -0.003 0.004 7.580", "Si -1.542 -0.884 8.171", "C -1.545 -0.885 10.056", "Si -3.084 -1.774 10.691", "C -3.087 -1.775 12.583", "Si -1.549 -0.887 13.210", "C -1.552 -0.889 15.096", "Si -0.014 0.000 15.730", "C -1.542 2.670 7.580", "Si -3.081 1.781 8.171", "C -3.084 1.780 10.056", "Si -4.623 0.891 10.691", "C -4.626 0.890 12.583", "Si -3.088 1.778 13.210", "C -3.091 1.777 15.096", "Si -1.553 2.665 15.730", "C -3.081 5.335 7.580", "Si -4.619 4.447 8.171", "C -4.623 4.445 10.056", "Si -6.162 3.556 10.691", "C -6.165 3.555 12.583", "Si -4.627 4.443 13.210", "C -4.630 4.442 15.096", "Si -3.092 5.330 15.730", "H -7.697 -2.661 6.480", "H -9.236 0.004 6.480", "H -4.619 -2.661 6.481", "H -6.158 0.004 6.480", "H -7.697 2.670 6.480", "H -3.080 0.004 6.480", "H -4.619 2.670 6.480", "H -0.003 0.004 6.480", "H -1.542 2.670 6.480", "H -3.080 5.335 6.480", "C -7.711 -2.667 17.622", "Si -9.251 -3.556 18.250", "C -9.254 -3.557 20.135", "Si -1.561 0.885 20.770", "C -9.250 -0.002 17.622", "Si -1.556 4.440 18.249", "C -1.559 4.439 20.135", "Si -3.099 3.550 20.769", "C -4.634 -2.667 17.622", "Si -6.173 -3.556 18.250", "C -6.176 -3.557 20.135", "Si -7.716 -4.446 20.770", "C -6.172 -0.002 17.622", "Si -7.712 -0.890 18.249", "C -7.715 -0.892 20.135", "Si -9.254 -1.780 20.770", "C -7.711 2.664 17.622", "Si -9.250 1.775 18.249", "C -9.253 1.774 20.134", "Si -1.559 6.216 20.769", "C -3.095 -0.002 17.622", "Si -4.634 -0.890 18.250", "C -4.637 -0.892 20.135", "Si -6.177 -1.781 20.770", "C -4.633 2.664 17.622", "Si -6.173 1.775 18.249", "C -6.176 1.774 20.135", "Si -7.715 0.885 20.769", "C -0.017 -0.002 17.622", "Si -1.556 -0.890 18.250", "C -1.560 -0.892 20.135", "Si -3.099 -1.781 20.770", "C -1.556 2.664 17.622", "Si -3.095 1.775 18.249", "C -3.098 1.774 20.135", "Si -4.638 0.885 20.770", "C -3.095 5.329 17.622", "Si -4.634 4.440 18.249", "C -4.637 4.439 20.134", "Si -6.176 3.550 20.769", "C -1.564 0.883 22.662", "Si -9.259 -3.559 23.288", "C -9.263 -3.559 25.172", "Si -7.720 -2.673 25.801", "C -7.721 -2.675 27.681", "Si -9.258 -3.560 28.313", "C -9.263 -3.564 30.181", "Si -1.560 0.883 30.873", "C -3.102 3.549 22.661", "Si -1.564 4.438 23.287", "C -1.567 4.437 25.172", "Si -9.267 -0.008 25.813", "C -9.273 -0.010 27.709", "Si -1.568 4.435 28.364", "C -1.568 4.438 30.320", "Si -3.141 3.512 30.870", "C -7.719 -4.448 22.661", "Si -7.719 4.435 23.288", "C -7.721 4.431 25.172", "Si -4.647 -2.672 25.806", "C -4.652 -2.674 27.693", "Si -6.192 -3.564 28.325", "C -6.198 -3.562 30.205", "Si -7.749 -4.442 30.877", "C -9.257 -1.781 22.662", "Si -7.719 -0.892 23.290", "C -7.722 -0.892 25.177", "Si -6.182 0.001 25.811", "C -6.183 0.004 27.707", "Si -7.721 -0.900 28.309", "C -7.716 -0.901 30.167", "Si -9.213 -1.796 30.863", "C -1.562 6.214 22.660", "Si -9.257 1.772 23.290", "C -9.260 1.770 25.178", "Si -7.719 2.654 25.816", "C -7.722 2.649 27.718", "Si -9.276 1.768 28.329", "C -9.276 1.772 30.210", "Si -1.589 6.253 30.908", "C -6.181 -1.783 22.662", "Si -4.643 -0.894 23.288", "C -4.647 -0.894 25.172", "Si -3.104 -0.008 25.801", "C -3.105 -0.010 27.681", "Si -4.642 -0.894 28.313", "C -4.647 -0.899 30.181", "Si -6.177 -1.783 30.873", "C -7.718 0.884 22.661", "Si -6.180 1.773 23.287", "C -6.184 1.772 25.172", "Si -4.651 2.657 25.813", "C -4.656 2.655 27.709", "Si -6.185 1.770 28.364", "C -6.185 1.772 30.320", "Si -7.757 0.847 30.870", "C -3.103 -1.782 22.661", "Si -3.102 7.100 23.288", "C -3.105 7.096 25.172", "Si -0.030 -0.007 25.806", "C -0.036 -0.009 27.693", "Si -1.575 -0.899 28.325", "C -1.582 -0.897 30.205", "Si -3.133 -1.777 30.877", "C -4.641 0.884 22.662", "Si -3.103 1.773 23.290", "C -3.106 1.774 25.177", "Si -1.566 2.666 25.811", "C -1.567 2.669 27.707", "Si -3.105 1.765 28.309", "C -3.099 1.764 30.167", "Si -4.596 0.870 30.863", "C -6.178 3.549 22.660", "Si -4.640 4.437 23.290", "C -4.643 4.435 25.178", "Si -3.103 5.319 25.816", "C -3.106 5.314 27.718", "Si -4.659 4.434 28.329", "C -4.659 4.437 30.210", "Si -6.206 3.588 30.908", "Mo -1.473 4.428 33.018", "Mo -1.602 2.906 35.530", "Mo -1.743 1.329 37.760", "Mo -3.778 3.109 33.326", "Mo -3.942 1.534 35.500", "Mo -4.042 -0.011 37.757", "Mo -1.742 1.329 33.383", "Mo -1.859 -0.240 35.517", "Mo -3.527 6.211 37.760", "Mo -10.429 2.262 33.282", "Mo -1.353 5.985 35.481", "Mo -1.485 4.436 37.748", "Mo -6.089 1.762 33.018", "Mo -6.219 0.240 35.530", "Mo -6.360 -1.336 37.760", "Mo -4.055 0.002 33.299", "Mo -4.163 -1.574 35.537", "Mo -5.831 4.874 37.748", "Mo -3.521 6.271 33.286", "Mo -3.633 4.669 35.456", "Mo -3.793 3.099 37.756", "Mo -8.395 0.443 33.326", "Mo -8.558 -1.131 35.500", "Mo -8.658 -2.676 37.757", "Mo -6.358 -1.336 33.383", "Mo -6.475 -2.906 35.517", "Mo -8.143 3.546 37.760", "Mo -5.970 3.320 35.481", "Mo -6.101 1.771 37.748", "Mo -8.672 -2.663 33.299", "Mo -8.780 -4.239 35.537", "Mo -10.447 2.209 37.748", "Mo -8.138 3.605 33.286", "Mo -8.249 2.004 35.456", "Mo -8.410 0.434 37.756", "Mo -5.813 4.927 33.282", "Mo -1.866 -0.235 40.011", "Mo -3.538 6.211 42.269", "Mo -3.669 4.653 44.526", "Mo -3.797 3.098 46.781", "Mo -4.178 -1.560 40.018", "Mo -5.845 4.876 42.271", "Mo -5.977 3.320 44.526", "Mo -6.105 1.765 46.781", "Mo -3.663 4.655 40.007", "Mo -3.794 3.100 42.270", "Mo -3.925 1.543 44.526", "Mo -4.054 -0.012 46.781", "Mo -1.611 2.878 40.013", "Mo -1.744 1.324 42.272", "Mo -1.874 -0.234 44.526", "Mo -3.541 6.207 46.781", "Mo -6.482 -2.900 40.011", "Mo -8.154 3.546 42.269", "Mo -8.285 1.987 44.526", "Mo -8.414 0.432 46.781", "Mo -5.971 3.323 40.016", "Mo -6.103 1.769 42.268", "Mo -6.234 0.210 44.526", "Mo -6.362 -1.344 46.781", "Mo -3.922 1.549 40.010", "Mo -4.051 -0.012 42.269", "Mo -4.182 -1.566 44.526", "Mo -5.849 4.875 46.781", "Mo -8.795 -4.226 40.018", "Mo -10.461 2.210 42.271", "Mo -1.361 5.985 44.526", "Mo -1.489 4.431 46.781", "Mo -8.280 1.990 40.007", "Mo -8.410 0.434 42.270", "Mo -8.542 -1.122 44.526", "Mo -8.670 -2.677 46.781", "Mo -6.227 0.213 40.013", "Mo -6.360 -1.341 42.272", "Mo -6.490 -2.899 44.526", "Mo -8.157 3.542 46.781", "Mo -1.354 5.988 40.016", "Mo -1.487 4.435 42.268", "Mo -1.617 2.876 44.526", "Mo -1.745 1.321 46.781", "Mo -8.539 -1.116 40.010", "Mo -8.667 -2.677 42.269", "Mo -8.798 -4.232 44.526", "Mo -10.465 2.209 46.781"], "doped": ["C -7.697 -2.661 7.571", "Si -9.236 -3.549 8.161", "C -9.243 -3.546 10.046", "Si -1.550 0.897 10.681", "C -1.557 0.900 12.573", "Si -9.252 -3.542 13.201", "C -9.259 -3.539 15.086", "Si -7.722 -2.650 15.721", "C -9.236 0.004 7.571", "Si -1.542 4.447 8.161", "C -1.549 4.450 10.046", "Si -3.089 3.562 10.681", "C -3.096 3.565 12.573", "Si -1.558 4.454 13.201", "C -1.565 4.457 15.086", "Si -9.260 0.015 15.721", "C -4.619 -2.661 7.571", "Si -6.158 -3.549 8.161", "C -6.165 -3.546 10.046", "Si -7.706 -4.434 10.681", "C -7.712 -4.431 12.573", "Si -6.175 -3.542 13.201", "C -6.182 -3.539 15.086", "Si -4.644 -2.650 15.721", "C -6.158 0.004 7.571", "Si -7.697 -0.884 8.161", "C -7.704 -0.881 10.046", "Si -9.244 -1.768 10.681", "C -9.251 -1.765 12.573", "Si -7.714 -0.876 13.201", "C -7.720 -0.874 15.086", "Si -6.183 0.015 15.721", "C -7.697 2.670 7.571", "Si -9.236 1.781 8.161", "C -9.243 1.785 10.046", "Si -1.550 6.227 10.682", "C -1.557 6.231 12.573", "Si -9.252 1.789 13.201", "C -9.259 1.792 15.086", "Si -7.722 2.681 15.721", "C -3.081 0.005 7.571", "Si -4.619 -0.884 8.161", "C -4.627 -0.881 10.046", "Si -6.167 -1.768 10.681", "C -6.174 -1.765 12.573", "Si -4.636 -0.876 13.201", "C -4.643 -0.874 15.086", "Si -3.105 0.015 15.721", "C -4.619 2.670 7.571", "Si -6.158 1.781 8.161", "C -6.165 1.785 10.046", "Si -7.706 0.897 10.681", "C -7.713 0.900 12.573", "Si -6.175 1.789 13.201", "C -6.182 1.792 15.086", "Si -4.644 2.681 15.721", "C -0.003 0.004 7.570", "Si -1.542 -0.884 8.161", "C -1.549 -0.881 10.046", "Si -3.089 -1.768 10.682", "C -3.096 -1.765 12.573", "Si -1.558 -0.876 13.201", "C -1.565 -0.873 15.086", "Si -0.028 0.015 15.721", "C -1.542 2.670 7.571", "Si -3.081 1.781 8.161", "C -3.088 1.785 10.046", "Si -4.628 0.897 10.682", "C -4.635 0.900 12.573", "Si -3.097 1.789 13.201", "C -3.104 1.792 15.086", "Si -1.566 2.681 15.721", "C -3.081 5.335 7.571", "Si -4.619 4.447 8.161", "C -4.627 4.450 10.046", "Si -6.167 3.562 10.681", "C -6.174 3.565 12.573", "Si -4.636 4.454 13.201", "C -4.643 4.457 15.086", "Si -3.105 5.346 15.720", "H -7.697 -2.661 6.471", "H -9.236 0.004 6.471", "H -4.619 -2.661 6.471", "H -6.158 0.004 6.471", "H -7.697 2.670 6.471", "H -3.080 0.004 6.471", "H -4.619 2.670 6.471", "H -0.003 0.004 6.471", "H -1.542 2.670 6.471", "H -3.080 5.335 6.471", "C -7.729 -2.647 17.612", "Si -9.269 -3.535 18.240", "C -9.275 -3.532 20.126", "Si -1.583 0.910 20.760", "C -9.267 0.018 17.612", "Si -1.574 4.461 18.240", "C -1.581 4.464 20.125", "Si -3.121 3.576 20.759", "C -4.651 -2.647 17.612", "Si -6.191 -3.535 18.240", "C -6.197 -3.533 20.125", "Si -7.738 -4.421 20.760", "C -6.190 0.018 17.612", "Si -7.730 -0.870 18.240", "C -7.736 -0.867 20.125", "Si -9.276 -1.754 20.760", "C -7.728 2.684 17.612", "Si -9.268 1.796 18.240", "C -9.275 1.798 20.124", "Si -1.582 6.241 20.759", "C -3.112 0.018 17.612", "Si -4.652 -0.870 18.240", "C -4.659 -0.867 20.126", "Si -6.200 -1.755 20.760", "C -4.651 2.684 17.612", "Si -6.191 1.796 18.240", "C -6.197 1.799 20.125", "Si -7.737 0.910 20.760", "C -0.035 0.018 17.612", "Si -1.575 -0.870 18.240", "C -1.581 -0.867 20.125", "Si -3.122 -1.756 20.760", "C -1.573 2.684 17.612", "Si -3.113 1.796 18.240", "C -3.120 1.799 20.125", "Si -4.660 0.911 20.760", "C -3.112 5.349 17.612", "Si -4.652 4.461 18.240", "C -4.659 4.464 20.124", "Si -6.198 3.576 20.760", "C -1.591 0.912 22.651", "Si -9.286 -3.528 23.276", "C -9.294 -3.525 25.159", "Si -7.753 -2.640 25.792", "C -7.762 -2.641 27.675", "Si -9.301 -3.525 28.292", "C -9.350 -3.542 30.174", "P -1.617 0.948 30.851", "C -3.128 3.579 22.650", "Si -1.591 4.469 23.277", "C -1.599 4.473 25.162", "Si -9.298 0.027 25.804", "C -9.308 0.029 27.698", "Si -1.604 4.479 28.358", "C -1.619 4.495 30.302", "Si -3.174 3.559 30.884", "C -7.745 -4.418 22.651", "Si -7.746 4.465 23.280", "C -7.752 4.464 25.165", "Si -4.678 -2.639 25.799", "C -4.688 -2.639 27.685", "Si -6.230 -3.530 28.318", "C -6.252 -3.526 30.189", "Si -7.790 -4.412 30.893", "C -9.284 -1.751 22.652", "Si -7.746 -0.862 23.281", "C -7.753 -0.859 25.169", "Si -6.213 0.034 25.803", "C -6.218 0.038 27.698", "Si -7.760 -0.863 28.301", "C -7.761 -0.872 30.154", "Si -9.264 -1.742 30.876", "C -1.588 6.244 22.649", "Si -9.283 1.802 23.280", "C -9.289 1.803 25.166", "Si -7.750 2.687 25.808", "C -7.755 2.684 27.708", "Si -9.308 1.805 28.324", "C -9.310 1.810 30.205", "Si -1.630 6.310 30.926", "C -6.207 -1.754 22.652", "Si -4.670 -0.864 23.278", "C -4.678 -0.862 25.161", "Si -3.137 0.026 25.784", "C -3.143 0.029 27.661", "Si -4.677 -0.860 28.307", "C -4.683 -0.866 30.174", "Si -6.223 -1.748 30.867", "C -7.744 0.913 22.651", "Si -6.206 1.802 23.279", "C -6.213 1.805 25.164", "Si -4.682 2.692 25.805", "C -4.689 2.694 27.705", "Si -6.218 1.804 28.359", "C -6.208 1.810 30.307", "Si -7.791 0.880 30.871", "C -3.129 -1.753 22.651", "Si -3.129 7.130 23.277", "C -3.135 7.130 25.160", "Si -0.059 0.027 25.790", "C -0.067 0.030 27.675", "Si -1.611 -0.844 28.303", "C -1.620 -0.788 30.190", "Si -3.165 -1.726 30.896", "C -4.667 0.913 22.651", "Si -3.130 1.804 23.279", "C -3.137 1.808 25.165", "Si -1.597 2.702 25.795", "C -1.603 2.711 27.689", "Si -3.137 1.803 28.280", "C -3.101 1.788 30.144", "Si -4.626 0.895 30.872", "C -6.204 3.578 22.652", "Si -4.667 4.467 23.282", "C -4.673 4.469 25.171", "Si -3.135 5.357 25.809", "C -3.142 5.361 27.717", "Si -4.695 4.475 28.329", "C -4.691 4.480 30.210", "Si -6.256 3.627 30.912", "Mo -1.463 4.405 33.062", "Mo -1.591 2.876 35.506", "Mo -1.734 1.312 37.757", "Mo -3.773 3.083 33.329", "Mo -3.918 1.508 35.489", "Mo -4.032 -0.027 37.755", "Mo -1.713 1.267 33.311", "Mo -1.846 -0.258 35.511", "Mo -3.516 6.194 37.760", "Mo -10.405 2.213 33.293", "Mo -1.338 5.959 35.489", "Mo -1.476 4.420 37.750", "Mo -6.083 1.748 33.044", "Mo -6.208 0.221 35.530", "Mo -6.349 -1.353 37.762", "Mo -4.060 -0.025 33.292", "Mo -4.150 -1.597 35.543", "Mo -5.823 4.858 37.750", "Mo -3.512 6.235 33.300", "Mo -3.626 4.646 35.466", "Mo -3.781 3.081 37.756", "Mo -8.379 0.415 33.329", "Mo -8.543 -1.154 35.506", "Mo -8.651 -2.691 37.755", "Mo -6.339 -1.362 33.379", "Mo -6.464 -2.927 35.520", "Mo -8.136 3.529 37.761", "Mo -5.956 3.297 35.487", "Mo -6.089 1.754 37.748", "Mo -8.655 -2.683 33.290", "Mo -8.774 -4.256 35.533", "Mo -10.440 2.194 37.749", "Mo -8.130 3.583 33.299", "Mo -8.237 1.981 35.468", "Mo -8.402 0.417 37.758", "Mo -5.799 4.894 33.279", "Mo -1.860 -0.245 40.010", "Mo -3.535 6.206 42.271", "Mo -3.669 4.653 44.526", "Mo -3.797 3.098 46.781", "Mo -4.171 -1.572 40.018", "Mo -5.842 4.870 42.271", "Mo -5.977 3.320 44.526", "Mo -6.105 1.765 46.781", "Mo -3.657 4.643 40.008", "Mo -3.791 3.094 42.271", "Mo -3.925 1.543 44.526", "Mo -4.054 -0.012 46.781", "Mo -1.604 2.867 40.011", "Mo -1.740 1.319 42.272", "Mo -1.874 -0.234 44.526", "Mo -3.541 6.207 46.781", "Mo -6.478 -2.912 40.012", "Mo -8.151 3.541 42.271", "Mo -8.285 1.987 44.526", "Mo -8.414 0.433 46.781", "Mo -5.965 3.311 40.018", "Mo -6.100 1.764 42.269", "Mo -6.234 0.210 44.526", "Mo -6.362 -1.344 46.781", "Mo -3.916 1.537 40.010", "Mo -4.048 -0.017 42.269", "Mo -4.182 -1.566 44.526", "Mo -5.849 4.875 46.781", "Mo -8.789 -4.237 40.019", "Mo -10.458 2.205 42.270", "Mo -1.361 5.985 44.526", "Mo -1.489 4.431 46.781", "Mo -8.272 1.978 40.008", "Mo -8.407 0.430 42.271", "Mo -8.542 -1.122 44.526", "Mo -8.670 -2.677 46.781", "Mo -6.221 0.201 40.013", "Mo -6.357 -1.346 42.272", "Mo -6.490 -2.899 44.526", "Mo -8.157 3.542 46.781", "Mo -1.348 5.976 40.017", "Mo -1.484 4.429 42.269", "Mo -1.617 2.876 44.526", "Mo -1.745 1.321 46.781", "Mo -8.533 -1.129 40.011", "Mo -8.664 -2.682 42.269", "Mo -8.798 -4.232 44.526", "Mo -10.465 2.209 46.781"]}, "notes_on_the_results": {"warnings": ["The clean cell has a built-in field, so its band edges are followed to the boundary, and in r²SCAN its barriers change by 0.02 eV for each Å by which that is placed differently.", "In r²SCAN a site about halfway to the interior of 4H-SiC differs from the like site there by −0.65 eV, so that reference depends on its depth or its neighbours.", "In r²SCAN the segregation energy from 4H-SiC changes by +0.36 eV at the lower density, so the main value isn't a lone dopant's."]}, "run_times": ["r²SCAN relaxation in our DFT code, 22 runs (294 atoms): 301 to 1,421 s each on 16 vCPUs (AMD EPYC).", "search of the dopant's sites with the learned potential PET-MAD (294 atoms): 746 s on 16 vCPUs (AMD EPYC).", "r²SCAN single point in our DFT code, 13 runs (294 to 588 atoms): 409 to 1,178 s each on 32 vCPUs (AMD EPYC).", "HSE06 single point in our DFT code, 4 runs (294 atoms): 458 to 554 s each on 60 vCPUs (Intel Xeon).", "r²SCAN single point in our DFT code, 8 runs (294 atoms): 195 to 410 s each on 16 vCPUs (AMD EPYC).", "HSE06 single point in our DFT code, 4 runs (294 atoms): 381 to 489 s each on 32 vCPUs (AMD EPYC).", "r²SCAN relaxation in our DFT code, 4 runs (588 atoms): 310 to 1,504 s each on 60 vCPUs (Intel Xeon).", "run in our DFT code that needed a larger machine (588 atoms): 214 s on 32 vCPUs (AMD EPYC).", "r²SCAN single point in our DFT code (588 atoms): 215 s on 60 vCPUs (Intel Xeon).", "r²SCAN band edges of a bulk crystal in our DFT code, 2 runs (8 atoms): 7 s each on 16 vCPUs (AMD EPYC).", "HSE06 band edges of a bulk crystal in our DFT code (8 atoms): 13 s on 16 vCPUs (AMD EPYC)."]}